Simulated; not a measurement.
{"formula": "YNi12", "space_group": "I4/mmm", "property": "relaxed structure and formation energy", "method": {"name": "r²SCAN", "program": "dft", "known_error": "On magnetic metals in our tests, it missed measured formation enthalpies by 0.08 eV per atom and volumes by 2% on average. Its competing phases and elements may have used any of our builds. Put on one zero, their energies agreed within 0.13 meV per atom in nine of ten, but about one magnetic run in fifty ended in another state."}, "notes": ["A learned potential took the relaxation's first steps, and DFT finished it. No distortion of lower symmetry was looked for, except any that an order of spins or orbitals brings, so the crystal may be unstable against one.", "The hull is built from a list of measured and predicted phases of these elements, in the same method. Most of those were relaxed by a learned potential and then loosely by DFT, which in a few left the potential's cell as it was.", "In our tests the cohesive energies of 22 transition metals missed by 0.4 eV per atom on average, and a compound carries its elements' errors in proportion.", "The states at the Fermi level are averaged over about 0.1 eV.", "A label such as Ni1 counts that element's sites, in the structure's order.", "The formation energy is relative to hcp Y (ferromagnetic in r²SCAN, unlike the real metal; the moments lower that metal by about 40 meV per Y atom) and ferromagnetic fcc Ni.", "Our list of phases has no other structure of this formula, so none was compared.", "r²SCAN can give a metal moments that are too large, or that the real one lacks, and can choose the wrong order."], "values": {"formation_energy_eV_per_atom": -0.089, "energy_above_hull_meV_per_atom": 46, "cohesive_energy_eV_per_atom": 4.7, "band_gap_eV": 0.0, "states_at_fermi_level_per_eV_per_atom": 1.47, "unenhanced_sommerfeld_coefficient_mJ_per_K2_per_mol_of_atoms": 3.47, "density_g_per_cm3": 8.56, "volume_Å3_per_atom": 11.83, "magnetic_order": "ferromagnetic", "kind_of_order_is_decided_in_this_method": true, "net_moment_μB_per_formula_unit": 7.06, "dimensions_of_bonding": 3, "is_polar": false, "nearest_neighbours_Å": {"Ni–Ni": 2.32, "Y–Ni": 2.9}, "neighbours": {"Y": "20 Ni (4 at 2.90, 8 at 2.96 and 8 at 3.10 Å)", "Ni1": "10 Ni (2 at 2.32, 4 at 2.35 and 4 at 2.50 Å) and 2 Y at 3.10 Å [icosahedron]", "Ni2": "13 Ni at 2.35 to 2.85 Å and 1 Y at 2.90 Å", "Ni3": "10 Ni at 2.35 to 2.59 Å and 2 Y at 2.96 Å [distorted icosahedron]"}, "lowest_mixture_of_other_formulas": [{"formula": "Ni", "share_of_atoms": 0.538}, {"formula": "YNi5", "space_group": "P6/mmm", "share_of_atoms": 0.462, "formation_energy_eV_per_atom": -0.292, "structure_is_from": "the Materials Project"}], "energy_above_that_mixture_meV_per_atom": 46}, "structure": {"cell": {"a": 8.14, "c": 4.644}, "sites": [["Y", "2a", 0, 0, 0], ["Ni", "8f", 0.25, 0.25, 0.25], ["Ni", "8i", 0.3559, 0, 0], ["Ni", "8j", 0.275, 0.5, 0]], "relaxed_in": "r²SCAN", "before_relaxation": {"source": "a calculated one, made by putting other elements into a structure from the Materials Project or the Crystallography Open Database and relaxing it with the learned potential PET-OMat", "space_group": "I4/mmm", "cell": {"a": 8.166, "c": 4.693}, "sites": [["Y", "2a", 0, 0, 0], ["Ni", "8f", 0.25, 0.25, 0.25], ["Ni", "8i", 0.3543, 0, 0], ["Ni", "8j", 0.2761, 0.5, 0]]}}, "notes_on_the_results": {"notes": ["The relaxed crystal is itself among the listed phases, one built by analogy with a form of YFe₁₂."]}, "run_times": {"relaxation_and_ground_state": ["The learned potential PET-OMat, first guess at the structure, which DFT may not use (13 atoms): 8 s on 4 vCPUs (AMD EPYC).", "r²SCAN single point, 7 runs (13 atoms): from 21 s (256 k-points, light settings) to 2.3 min (256 k-points, spin-polarised, light settings) on 4 vCPUs (Intel Xeon), summing to 5.2 min.", "r²SCAN single point, 4 runs (spin-polarised): from 15 s (13 atoms, 648 k-points) to 60 s (26 atoms, 128 k-points, light settings) on 16 vCPUs, summing to 2.5 min.", "r²SCAN relaxation, 2 runs (spin-polarised): 21 s (13 atoms, 256 k-points, 4 steps) and 87 s (26 atoms, 128 k-points, 5 steps) on 16 vCPUs (Intel Xeon).", "r²SCAN single point, 11 runs (spin-polarised): from 47 s to 3.9 min (both of those: 13 atoms, 256 k-points, light settings) on 16 vCPUs, summing to 15 min.", "r²SCAN single point (13 atoms, 256 k-points, spin-polarised, light settings): 7.2 min on 32 vCPUs (Intel Xeon).", "r²SCAN single point, with its SCF unconverged (13 atoms, 256 k-points, spin-polarised, light settings): 12 min on 16 vCPUs (Intel Xeon).", "r²SCAN relaxation (26 atoms, 128 k-points, spin-polarised, 6 steps): 3.2 min on 16 vCPUs (Intel Xeon).", "r²SCAN single point with band energies (13 atoms, 648 k-points, bands at 145 k-points, spin-polarised): 88 s on 16 vCPUs (Intel Xeon).", "Together these used 14 vCPU-hours."]}}